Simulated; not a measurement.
{"formula": "Zr2MnNi2", "space_group": "Immm", "property": "plasma frequency and Fermi velocity", "method": {"name": "r²SCAN", "program": "The DFT code and BoltzTraP2 26.3.1", "known_error": "In our tests on 28 metals, its plasma frequencies missed the measured ones by 13% in the median and were mostly too high, most of all in the magnets Fe and FeSn, at 1.7 and 2.6 times the measured."}, "notes": ["BoltzTraP2 interpolated the bands from 3861 irreducible k-points. The sums over the Fermi surface are at 300 K, without spin–orbit coupling. The plasma frequency is Drude's, unscreened. All electrons are taken to have one mean free path λ, which isn't calculated. Correlations that make electrons heavier are left out.", "These are the figures of the magnetic order that is given, and can change much with that order.", "The remaining notes are on the crystal's structure and ground state.", "r²SCAN can give a metal moments that are too large, or that the real one lacks, and can choose the wrong order."], "structure": {"cell": {"a": 4.049, "b": 5.155, "c": 7.732}, "sites": [["Zr", "4i", 0, 0, 0.2962], ["Mn", "2b", 0, 0.5, 0.5], ["Ni", "4g", 0, 0.2664, 0]], "relaxed_in": "r²SCAN", "starting_structure": "a calculated one from the Alexandria database"}, "values": {"plasma_frequency_eV": 2.72, "rms_fermi_velocity_1e5_m_per_s": 2.29, "resistivity_times_mean_free_path_1e-16_ohm_m2": 16.5, "lowest_plasma_frequency_eV": 2.35, "highest_plasma_frequency_eV": 3.06, "resistivity_times_mean_free_path_along_best_axis_1e-16_ohm_m2": 13.2, "resistivity_times_mean_free_path_along_worst_axis_1e-16_ohm_m2": 22.9}, "ground_state": {"method": "r²SCAN", "program": "dft", "energy_above_hull_meV_per_atom": 32, "magnetic_order": "antiferromagnetic"}, "notes_on_the_results": {"notes": ["The plasma frequency is 3.06 eV along a, 2.72 along b and 2.35 along c, with a root mean square of 2.72. On their own k-mesh, these sums have 0.88 states per eV and atom at the Fermi level.", "The resistivity times λ is 13.2 × 10⁻¹⁶ Ω m² along a, 15.9 along b and 22.9 along c, with a harmonic mean of 16.5."]}, "run_times": {"this_property": ["r²SCAN single point with band energies, 19 runs (10 atoms, 560 k-points, spin-polarised): from 13 s (bands at 280 k-points) to 63 s (bands at 320 k-points) on 16 vCPUs, summing to 13 min.", "BoltzTraP2, band interpolation and Boltzmann transport, 4 runs (10 atoms): from 5 s (18 bands, 96 irreducible k-points) to 19 s (18 bands, 1,434 irreducible k-points) on 4 vCPUs (AMD EPYC), summing to 38 s.", "BoltzTraP2, band interpolation and Boltzmann transport (10 atoms, 18 bands, 3,861 irreducible k-points): 62 s on 32 vCPUs (AMD EPYC).", "Together these used 4.0 vCPU-hours."]}}